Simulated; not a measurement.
{"formula": "Fe2SiP", "space_group": "Pmc2_1", "property": "electric field gradients and quadrupole couplings", "method": {"name": "r²SCAN", "program": "dft", "known_error": "In our tests on 74 crystals, none a known magnet or with a U, 83 quadrupole couplings lay typically 10% from the measured ones, but small ones can be far off, and in four salts with nearly degenerate d orbitals Fe's Mössbauer splittings were mostly 1.6 to 3 times too large."}, "notes": ["The gradients are for atoms at rest. Vzz is the tensor's principal value of largest size. A site's number counts its element's sites in the structure's order.", "The gradients are those of the magnetic state, whose order, uneven filling of the orbitals or slight distortion can give a site a gradient or an asymmetry that the structure's symmetry forbids. Where it makes a site's atoms differ, the largest is given.", "The remaining notes are on the crystal's structure and ground state.", "r²SCAN puts the magnetic metals Cr, Fe and Co too low in energy beside many of their compounds, so one that has been made can seem unstable, most of all where that element is among its competing phases.", "r²SCAN can give a metal moments that are too large, or that the real one lacks, and can choose the wrong order."], "caution": "Some of these results are doubtful; see the notes after them.", "values": {"sites": {"Fe1": {"Vzz_1e21_V_per_m2": -5.97, "asymmetry": 0.26, "Vzz_axis": "towards a neighbouring Si"}, "Fe2": {"Vzz_1e21_V_per_m2": -2.28, "asymmetry": 0.33, "Vzz_axis": "at 29° to its shortest bond (to P)"}, "Si": {"Vzz_1e21_V_per_m2": -3.44, "asymmetry": 0.12}, "P": {"Vzz_1e21_V_per_m2": -4.37, "asymmetry": 0.13}}}, "structure": {"cell": {"a": 3.092, "b": 5.769, "c": 5.225}, "sites": [["Fe", "2a", 0, 0.053, 0], ["Fe", "2b", 0.5, 0.4363, 0.01], ["Si", "2a", 0, 0.3225, 0.3242], ["P", "2b", 0.5, 0.1849, 0.6882]], "relaxed_in": "r²SCAN", "starting_structure": "a calculated one from the Materials Project"}, "ground_state": {"method": "r²SCAN", "program": "dft", "energy_above_hull_meV_per_atom": 55, "magnetic_order": "antiferromagnetic"}, "notes_on_the_results": {"notes": ["By Löwdin's projections, Fe1's d orbitals hold 6.99 electrons, and dxy + dx²−y² − (dxz + dyz)/2 − dz² is −0.21, with z along the axis of Vzz; Fe2's d orbitals hold 7.04 electrons, and dxy + dx²−y² − (dxz + dyz)/2 − dz² is −0.05, with z along the axis of Vzz. These counts move charge from anions to cations, so they compare only between sites with like neighbours, and to about 0.03 electron. A positive imbalance makes Vzz more positive, but uneven p orbitals, which aren't counted, often outweigh it.", "At Si and P, a coarser mesh of k-points may change the gradient by up to a quarter, or by 0.04 × 10²¹ V/m² where it is small."]}, "run_times": {"this_property": ["r²SCAN single point with electric field gradients, 2 runs (16 atoms, spin-polarised): 79 s (462 k-points) and 2.2 min (960 k-points) on 16 vCPUs (AMD EPYC).", "r²SCAN single point (16 atoms, 462 k-points, spin-polarised): 98 s on 16 vCPUs (AMD EPYC).", "Together these used 82 vCPU-minutes."]}}